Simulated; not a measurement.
{"what": "the O 1s XPS line, atom by atom", "series": ["the O 1s line in this stack, by the atom's bonds and depth, with typical atoms of the commonest and the most unlike bondings", "the core lines of orthorhombic Hf₀.₅Zr₀.₅O₂(100) on amorphous SiO₂ and of stacks of the same bonding, by the share of Zr among Hf and Zr", "the O 1s line of a film, from that of the orthorhombic HfO₂ beside it, by the film", "the O 1s line of O in each bonding at an interface, from that of the orthorhombic HfO₂ there, by the stack"], "stack": "orthorhombic HfO₂(100) on amorphous SiO₂", "model": "The clean cell has 261 atoms and is 11.3 × 11.3 Å in the plane. It repeats 13 Å of orthorhombic HfO₂ and 13 Å of amorphous SiO₂, with no vacuum. The periodic stack has 13 Å of orthorhombic HfO₂(100), at its own lattice, and 13 Å of amorphous SiO₂, with two abrupt interfaces and no hydrogen. The crystal's longest axis is normal to the interfaces, so it is polarised along them, and not across them. The glass was melted and quenched between the crystal's faces, with springs to keep the crystal whole, on the learned potential NEP89, and then annealed on the learned potential PET-MAD, while a restraint kept the layers from polarising along the normal. This one was chosen from 8 that r²SCAN relaxed, by their energies, gaps, built-in fields and odd coordinations. r²SCAN aged it by keeping whichever of 210 local disturbances lowered it, and relaxed its atoms and its period. It is one model of many possible local structures.", "method": "XPS binding energies by ΔSCF in VASP 6.6.1, with plane waves to 420 eV and PAW potentials, in the screened hybrid HSE06, the meta-GGA r²SCAN and the GGA PBEsol, each self-consistent. A binding energy is the total energy with one core electron taken from one atom, less the ground state's, with the atoms held. The valence electrons relax about the hole. The hole is spherical and has no spin, and the other core electrons are frozen, so there are no multiplets, spin–orbit splittings, satellites or widths. The structures were relaxed beforehand in our DFT code's HSE06. The runs have the one k-point (¼, ¼, ¼). The electron leaves the cell, and the hole's periodic images are removed by this study's own solution of Komsa and Pasquarello's model, with the layers' calculated optical permittivities. That leaves a lone hole at its nearest interface, with the thick layer on each side going on for ever, and with any layer of under 8.5 Å between them as it is. No layer has free carriers. The PAW files are Hf_sv_GW, O and Si_GW. VASP's warning from BRMIX comes once, as a charged cell's run starts from neutral atoms' densities, and is harmless there. Where mixing didn't settle, a run went on by direct minimisation, and any error from FEXCP is that first try's.", "known_errors": "Against measurements, this study's HSE06 values (r²SCAN's at metals) were off on average by 0.32 eV (28.4%) in 55 shifts of atoms at interfaces or defects (with the right sign in 50 of the 51 of 0.3 eV or more), 0.33 eV (12.1%) in 16 shifts between layers (with the right sign in 16 of the 16 of 0.3 eV or more) and 0.42 eV (42% of a typical shift of 1 eV) in 38 lines counted from another element's or from a metal's Fermi level. Our marks are 25% with nine right signs in ten for each of the first two groups, and 0.5 eV for the third. By those, the first misses. Without GeO₂'s values, whose miss led us to change Ge's PAW file, the first group was 0.29 eV (26.6%) off, and the first misses. 49 more measured values have no calculated one. A measured peak's assignment to a bonding is itself often inferred, and some were measured on another shell, as Ga's and Ge's 3d. Of the shifts in the first two groups, O's 12 were 0.50 eV (32.1%) off. As a test of the frozen core, HSE06's shifts between gas molecules were set against all-electron ΔSCF in PySCF: O 1s was, on average over 15 shifts, 0.02 eV (1%) off. In r²SCAN, a cell of twice the area moved six shifts in three clean stacks by up to 0.04 eV (4% of a shift of 1 eV), and a 4 × 4 mesh of k-points by up to 0.01. A shift between two layers includes this model's interface dipole. Its error can only be judged from the band offsets, which have the functional's own error too. In our DFT code's HSE06 its barrier for holes from orthorhombic HfO₂ into amorphous SiO₂, as a mean over its interfaces, is 0.52 eV (52%) under the median of 2 laboratories' measurements.", "conventions": "A shift is positive where the binding energy is higher, and counts from a layer's mean line in the clean stack: O 1s from that of the orthorhombic HfO₂. A mean line is that of the layer's regular inner atoms, with their mean initial state and the mean screening of up to three of them. A shift's initial-state part is that of the core's Kohn–Sham level in the ground state, and its final-state part is the rest, which comes from how the hole is screened. Each binding energy is calculated as a difference from the same line in a gas, and put on an absolute scale by the measured O 1s at 539.9 eV in H₂O (as given in Huang, J. Chem. Theory Comput., 20, 7990, 2024). A shift uses no measured value. The valence edge of orthorhombic HfO₂ is its bulk's, at the layer's middle in the clean stack, in each functional's own bands, and a crystal's includes spin–orbit coupling. Its distance from this cell's last filled level is our DFT code's, with r²SCAN's for PBEsol. A measurement from the Fermi level is higher by that level's height over the edge. An IAO charge is an atom's charge in our DFT code's intrinsic atomic orbitals, in HSE06, without the hole. Atoms keep their numbers in the clean stack. A depth counts from the plane that divides two layers, which an interface's own atoms can lie on either side of. Interface 1 is orthorhombic HfO₂(100) under amorphous SiO₂. Interface 2 is orthorhombic HfO₂(100) over amorphous SiO₂.", "mean_lines": [{"line": "O 1s", "layer": "orthorhombic HfO₂", "inner_atoms": 46, "of_which_a_hole_counts_in_the_mean": 3, "shift_eV": "the zero", "O 1s binding energy from the valence edge of orthorhombic HfO₂, eV": {"HSE06": 527.34, "r²SCAN": 528.09, "PBEsol": 528.5}, "standard_deviation_of_their_initial_state_shifts_in_PBEsol_eV": 0.2, "slope_of_the_layer's_initial_state_shifts_along_z_in_PBEsol_eV_per_nm": 0.03, "part of the line that is screening by the other layers, in the continuum model, eV": 0.05}, {"line": "O 1s", "layer": "amorphous SiO₂", "inner_atoms": 40, "of_which_a_hole_counts_in_the_mean": 3, "shift_eV": {"HSE06": 1.78, "r²SCAN": 1.85, "PBEsol": 1.77}, "O 1s binding energy from the valence edge of orthorhombic HfO₂, eV": {"HSE06": 529.12, "r²SCAN": 529.94, "PBEsol": 530.27}, "standard_deviation_of_their_initial_state_shifts_in_PBEsol_eV": 0.16, "slope_of_the_layer's_initial_state_shifts_along_z_in_PBEsol_eV_per_nm": -0.21, "part of the line that is screening by the other layers, in the continuum model, eV": -0.1}], "atoms_with_a_hole": [{"atom": "O61", "place": "5.3 Å into the orthorhombic HfO₂ from interface 1", "bonds_angstrom": {"Hf22": 2.086, "Hf29": 2.115, "Hf33": 2.251, "Hf38": 2.263}, "iao_charge": -0.77, "O 1s shift, eV": {"HSE06": 0.27, "r²SCAN": 0.26, "PBEsol": 0.26}, "parts_of_PBEsol's_shift_eV": {"initial_state": 0.22, "final_state": 0.04}}, {"atom": "O121", "place": "1.8 Å into the orthorhombic HfO₂ from interface 1", "bonds_angstrom": {"Hf46": 2.044, "Hf41": 2.089, "Hf37": 2.189}, "bond_angles_degrees": [104, 109, 147], "iao_charge": -0.79, "O 1s shift, eV": {"HSE06": -0.07, "r²SCAN": -0.07, "PBEsol": -0.08}, "parts_of_PBEsol's_shift_eV": {"initial_state": -0.15, "final_state": 0.07}}, {"atom": "O250", "place": "at interface 1", "bonds_angstrom": {"Si175": 1.625, "Hf44": 2.018}, "bond_angles_degrees": [164], "iao_charge": -0.87, "O 1s shift, eV": {"HSE06": 0.34, "r²SCAN": 0.39, "PBEsol": 0.33}, "parts_of_PBEsol's_shift_eV": {"initial_state": -0.22, "final_state": 0.55}}, {"atom": "O242", "place": "0.3 Å into the amorphous SiO₂ from interface 1", "bonds_angstrom": {"Si169": 1.669, "Si154": 1.706, "Hf44": 2.468, "Hf50": 2.519}, "iao_charge": -0.87, "O 1s shift, eV": {"HSE06": 2.49, "r²SCAN": 2.51, "PBEsol": 2.38}, "parts_of_PBEsol's_shift_eV": {"initial_state": 1.44, "final_state": 0.94}}, {"atom": "O141", "place": "2.5 Å into the amorphous SiO₂ from interface 1", "bonds_angstrom": {"Si166": 1.613, "Si154": 1.622}, "bond_angles_degrees": [117], "iao_charge": -0.92, "O 1s shift, eV": {"HSE06": 1.54, "r²SCAN": 1.59, "PBEsol": 1.5}, "parts_of_PBEsol's_shift_eV": {"initial_state": 0.05, "final_state": 1.45}}, {"atom": "O246", "place": "6.2 Å into the amorphous SiO₂ from interface 1", "bonds_angstrom": {"Si180": 1.641, "Si164": 1.645}, "bond_angles_degrees": [127], "iao_charge": -0.91, "O 1s shift, eV": {"HSE06": 1.85, "r²SCAN": 1.9, "PBEsol": 1.85}, "parts_of_PBEsol's_shift_eV": {"initial_state": 0.2, "final_state": 1.65}}, {"atom": "O215", "place": "6.2 Å into the amorphous SiO₂ from interface 2", "bonds_angstrom": {"Si156": 1.618, "Si183": 1.62}, "bond_angles_degrees": [121], "iao_charge": -0.92, "O 1s shift, eV": {"HSE06": 1.69, "r²SCAN": 1.75, "PBEsol": 1.67}, "parts_of_PBEsol's_shift_eV": {"initial_state": -0.04, "final_state": 1.71}}, {"atom": "O231", "place": "5.9 Å into the amorphous SiO₂ from interface 2", "bonds_angstrom": {"Si173": 1.609, "Si164": 1.616}, "bond_angles_degrees": [142], "iao_charge": -0.92, "O 1s shift, eV": {"HSE06": 1.95, "r²SCAN": 2.02, "PBEsol": 1.95}, "parts_of_PBEsol's_shift_eV": {"initial_state": 0.19, "final_state": 1.76}}, {"atom": "O257", "place": "2.0 Å into the amorphous SiO₂ from interface 2", "bonds_angstrom": {"Si163": 1.604, "Si153": 1.628}, "bond_angles_degrees": [138], "iao_charge": -0.93, "O 1s shift, eV": {"HSE06": 1.02, "r²SCAN": 1.09, "PBEsol": 1.02}, "parts_of_PBEsol's_shift_eV": {"initial_state": -0.37, "final_state": 1.39}}, {"atom": "O230", "place": "0.7 Å into the amorphous SiO₂ from interface 2", "bonds_angstrom": {"Si153": 1.614, "Hf9": 2.141}, "bond_angles_degrees": [125], "iao_charge": -0.91, "O 1s shift, eV": {"HSE06": -0.36, "r²SCAN": -0.3, "PBEsol": -0.33}, "parts_of_PBEsol's_shift_eV": {"initial_state": -0.92, "final_state": 0.59}}, {"atom": "O200", "place": "0.1 Å into the amorphous SiO₂ from interface 2", "bonds_angstrom": {"Si170": 1.635, "Hf6": 2.162, "Hf4": 2.167}, "bond_angles_degrees": [98, 100, 108], "iao_charge": -0.85, "O 1s shift, eV": {"HSE06": 0.48, "r²SCAN": 0.49, "PBEsol": 0.46}, "parts_of_PBEsol's_shift_eV": {"initial_state": -0.21, "final_state": 0.67}}, {"atom": "O136", "place": "0.4 Å into the orthorhombic HfO₂ from interface 2", "bonds_angstrom": {"Hf8": 1.929, "Hf3": 1.947}, "bond_angles_degrees": [118], "iao_charge": -0.7, "O 1s shift, eV": {"HSE06": -0.76, "r²SCAN": -0.71, "PBEsol": -0.7}, "parts_of_PBEsol's_shift_eV": {"initial_state": -0.75, "final_state": 0.05}}, {"atom": "O54", "place": "5.7 Å into the orthorhombic HfO₂ from interface 2", "bonds_angstrom": {"Hf27": 2.028, "Hf22": 2.143, "Hf18": 2.16}, "bond_angles_degrees": [107, 124, 128], "iao_charge": -0.79, "O 1s shift, eV": {"HSE06": -0.23, "r²SCAN": -0.21, "PBEsol": -0.22}, "parts_of_PBEsol's_shift_eV": {"initial_state": -0.18, "final_state": -0.04}}, {"atom": "O60", "place": "5.7 Å into the orthorhombic HfO₂ from interface 2", "bonds_angstrom": {"Hf29": 2.039, "Hf24": 2.12, "Hf20": 2.12}, "bond_angles_degrees": [106, 126, 128], "iao_charge": -0.78, "O 1s shift, eV": {"HSE06": -0.08, "r²SCAN": -0.07, "PBEsol": -0.08}, "parts_of_PBEsol's_shift_eV": {"initial_state": -0.07, "final_state": -0.01}}], "agreement_of_the_functionals_on_those_shifts": {"margin": 0.1, "all methods": {"on_each_atom's_sign": {"agree": 12, "disagree": 0, "too_close_to_tell": 2}, "on_each_pair's_order": {"agree": 86, "disagree": 0, "too_close_to_tell": 5}}, "r²SCAN against HSE06": {"on_each_atom's_sign": {"agree": 12, "disagree": 0, "too_close_to_tell": 2}, "on_each_pair's_order": {"agree": 86, "disagree": 0, "too_close_to_tell": 5}, "mean_difference": 0.0364, "mean_absolute_difference_as_percent_of_the_mean_size": 4.0, "mean_absolute_difference_in_changes_between_atoms_as_percent_of_their_mean_size": 2.6}, "PBEsol against HSE06": {"on_each_atom's_sign": {"agree": 12, "disagree": 0, "too_close_to_tell": 2}, "on_each_pair's_order": {"agree": 88, "disagree": 0, "too_close_to_tell": 3}, "mean_difference": -0.00857, "mean_absolute_difference_as_percent_of_the_mean_size": 2.4, "mean_absolute_difference_in_changes_between_atoms_as_percent_of_their_mean_size": 3.2}}, "PBEsol's initial-state shifts of all the O atoms, with no hole": [{"layer": "orthorhombic HfO₂", "bonded_to": "two Hf", "atoms": 3, "mean_eV": -0.74, "range_eV": [-0.75, -0.73]}, {"layer": "orthorhombic HfO₂", "bonded_to": "three Hf", "atoms": 38, "mean_eV": -0.16, "range_eV": [-0.47, 0.17]}, {"layer": "orthorhombic HfO₂", "bonded_to": "four Hf", "atoms": 42, "mean_eV": 0.17, "range_eV": [-0.3, 0.51]}, {"layer": "amorphous SiO₂", "bonded_to": "two Hf and one Si", "atoms": 26, "mean_eV": 0.03, "range_eV": [-0.65, 0.62]}, {"layer": "amorphous SiO₂", "bonded_to": "two Hf and two Si", "atoms": 1, "mean_eV": 1.44}, {"layer": "amorphous SiO₂", "bonded_to": "one Hf and one Si", "atoms": 7, "mean_eV": -0.78, "range_eV": [-1.09, -0.22]}, {"layer": "amorphous SiO₂", "bonded_to": "two Si", "atoms": 57, "mean_eV": 0.07, "range_eV": [-0.37, 0.58]}], "median minutes for one hole on 32 CPUs, with each functional starting from the last one's orbitals": {"PBEsol": 6.8, "r²SCAN": 6.9, "HSE06": 41.1}, "run_times": ["single points of the ground state in VASP, in PBEsol, then r²SCAN, then HSE06 (261 atoms): 4,098 s on 32 vCPUs (Intel Xeon).", "single points with a core hole in VASP, in PBEsol, then r²SCAN, then HSE06, 14 runs (261 atoms): 2,312 to 4,990 s each on 32 vCPUs (AMD EPYC, Intel Xeon)."]}